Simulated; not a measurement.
{"formula": "Ag(C4H4N2)(NO2)", "space_group": "C2/c", "property": "lattice thermal conductivity", "of": {"temperature_K": 300}, "method": {"name": "the phonons' Boltzmann equation with three-phonon, four-phonon and isotope scattering, and wave-like tunnelling between branches, on forces from r²SCAN+rVV10", "program": "The DFT code, phono3py 4.13 and FourPhonon 1.3, with our own scripts for the force constants", "known_error": "In our tests near 300 K, some in PBEsol, crystals that were too anharmonic for this method or had imaginary modes came out at 0.3 to 4 times the measured value."}, "notes": ["An element's sites are numbered in the order in which the structure lists them.", "Wavevectors q are in the reciprocal axes of the conventional cell.", "The remaining notes are on the crystal's structure and ground state.", "Another structure of this formula may hold other molecules, as an isomer does, and then isn't a form of the same compound.", "r²SCAN+rVV10 puts Cu's and Ag's filled d levels too high, so such a compound's gap is typically 0.6 to 1.1 eV too narrow, and can close."], "caution": "Some of these results are doubtful; see the notes after them.", "values": {"conductivity_W_per_m_K": null}, "structure": {"cell": {"a": 12.072, "b": 7.891, "c": 6.026, "beta": 96.54}, "sites": [["Ag", "4e", 0, 0.035, 0.25], ["C", "8f", 0.1676, 0.335, 0.3814], ["C", "8f", 0.242, 0.0815, 0.5049], ["O", "8f", 0.0736, 0.2503, 0.8648], ["N", "4e", 0, 0.6651, 0.25], ["N", "8f", 0.1598, 0.1663, 0.3865], ["H", "8f", 0.101, 0.4051, 0.2865], ["H", "8f", 0.2359, 0.0554, 0.0088]], "relaxed_in": "r²SCAN+rVV10", "starting_structure": "a measured one from the Crystallography Open Database"}, "ground_state": {"method": "r²SCAN+rVV10", "program": "dft", "energy_above_hull_meV_per_atom": 469, "magnetic_order": "none"}, "notes_on_the_results": {"notes": ["The conductivity isn't settled, since the calculation gives its phonons a mean width of 38.1% of their frequencies, counting none as over 100%, which is too wide for the method, whose limit is 8%. That width may be the method's error, since the crystal has stiff bonds, with phonons up to 3193 cm⁻¹, and where such bonds swing, as in a molecular ion, this method can overstate four-phonon scattering. Without four-phonon scattering, whose calculated rates are unsure once they are so high, the mean width would be 6.7%. The fitted force constants give no imaginary phonon.", "The solution itself came to 1.37 W/(m K), as a mean over directions. That and the figures below may be far off, and count as no values. In our tests, crystals that were too anharmonic mostly came out at 0.4 to 0.9 times their measured conductivities, but CuI at 4 times. The force constants were fitted to the forces in 70 randomly displaced supercells, with Born charges found by perturbation theory with r²SCAN.", "By direction, the solution came to 1.45 W/(m K) along a, 1.63 along b and 0.82 along c, and its principal values are 0.24, 1.63 and 2.23. The lowest lies 32° from c.", "The heat capacity is 1.88 MJ/(m³ K). In displacements as large as classical thermal motion's, the cubic forces are 13% of the harmonic ones. The strongest bonds set that figure, which says little of a loosely held atom. Over all the modes, most of which carry little heat, the phonons' widths are on average 38.1% of their frequencies, and would be 6.7% without four-phonon scattering. Four-phonon collisions make 42% of the scattering of those that carry the heat.", "Half of the heat is carried by phonons below 31 cm⁻¹, and nine tenths below 173, in a spectrum that reaches 3193 and whose widest gap runs from 1622 to 3174. Half is carried by free paths of over 3.1 nm, in modes that hold 0.91% of the heat capacity. Half is carried by phonons that are faster than 1.6 km/s, and half by those that live longer than 1.8 ps. These medians follow whichever modes still carry the heat, so more scattering can raise them. Those figures are of the mean over directions. In the worst one, half of the heat is carried by modes that hold 0.71% of the heat capacity, and the carriers' velocities have a median component that way of 1.1 km/s, and their lifetimes a median of 1.8 ps. In the best, those are 0.44%, 1.5 km/s and 1.8 ps.", "By frequency, in steps of 25 cm⁻¹ from zero, the shares of the heat are 37, 38, 6, 2, 1, 2, 4, 4 and 4%, with 2% above 225. By branch, counted from the lowest at each wavevector, the first 6 carry 27, 31, 18, 3, 1 and 1%, and the other 78 together 19%.", "These are the 8 modes with the largest shares of the heat on this mesh of 210 wavevectors, each with its number of equivalent wavevectors, its frequency, speed and lifetime, and their joint share: branch 1 at q = (0, 0, 1/7), ×2, 10 cm⁻¹, 1.6 km/s, 15 ps, 4.3%; branch 2 at q = (1/3, 0, −1/7), ×2, 19 cm⁻¹, 3.0 km/s, 3.8 ps, 4.0%; branch 3 at q = (0, 0, 1/7), ×2, 25 cm⁻¹, 2.9 km/s, 3.7 ps, 3.4%; branch 2 at q = (1/3, 1/5, 0), ×4, 21 cm⁻¹, 2.0 km/s, 3.7 ps, 3.2%; branch 2 at q = (1/3, 0, 0), ×2, 18 cm⁻¹, 2.0 km/s, 5.2 ps, 3.0%; branch 3 at q = (0, 1/5, 1/7), ×4, 37 cm⁻¹, 2.9 km/s, 1.6 ps, 2.7%; branch 2 at q = (0, 1/5, 0), ×2, 17 cm⁻¹, 1.9 km/s, 6.1 ps, 2.7%; branch 2 at q = (0, 0, 1/7), ×2, 18 cm⁻¹, 2.5 km/s, 3.7 ps, 2.6%. The modes nearest Γ also stand for the longer waves that the mesh misses, so their shares, and those of the lowest frequencies, depend on the mesh. The four-phonon rates are sampled at random, so the lifetime and share of a mode that is scattered mostly that way can be far off.", "It would be 19% higher without four-phonon scattering, the same with one isotope of each element, and the same by relaxation times. Tunnelling between modes gives 85% of it, or 1.2 W/(m K), which is left out of the shares of the heat above. Our own correction for the longest sound waves, which phono3py's mesh samples poorly, gives 3% of the conductivity. In grains of 100 nm, whose walls scatter every phonon, it is 1.36 W/(m K), or 99% as much. That includes 1.2 W/(m K) of tunnelling, which was calculated again with the walls' scattering added to the modes' widths. Of the heat in those grains, tunnelling aside, half is carried below 32 cm⁻¹ and nine tenths below 175, and the lowest three branches carry 75%. With tunnelling, the conductivity within such a grain is 1.43 W/(m K) along a, 1.63 along b and 0.81 along c. Tunnelling isn't calculated again for the mean values without four-phonon scattering and with one isotope of each element, but is held at 1.2 W/(m K).", "By the fitted force constants, the lowest optical mode at Γ is 44 cm⁻¹, moving the atoms mostly along c, with 51% of its kinetic energy on Ag, 17% on N (10% on N1), 16% on O and 14% on C; and the lowest mode of the waves that double the cell, at q = (1/2, 1/2, 0), is 22 cm⁻¹, moving the atoms mostly along c, with 85% of its kinetic energy on Ag. Under 40 cm⁻¹ the fit can be off by tens of cm⁻¹, and can hide a weak instability. A mode can be low because its atoms are heavy, so these shares needn't show which atom is held most loosely.", "At 300 K its phonons are strongly damped. Heat then also shifts their frequencies, which is left out, and can change the value by a third or more. The widths and the four-phonon share may be too high, and the conductivity too low, since the crystal has stiff bonds, with phonons up to 3193 cm⁻¹, and where such bonds swing, as in a molecular ion, this method can overstate four-phonon scattering. Hydrogen's zero-point motion is large, and its effect on the force constants is left out. In our test, r²SCAN gave LiH 1.5 times its measured conductivity, and NaH 3 times a pressed pellet's.", "A separate calculation of its harmonic spectrum, by frozen waves, found no imaginary mode at its own wavevectors.", "The remaining notes are on the crystal's structure and ground state.", "Its volume ends 7% smaller than in the measured structure from which it began.", "Another structure of this formula, a measured one (COD 7201960) in space group Pca2_1, lies 219 meV per atom below the crystal."]}, "run_times": {"this_property": ["Drawing of randomly displaced supercells: 4 s on 4 vCPUs (AMD EPYC).", "r²SCAN+rVV10 single point, 74 runs: from 8 s (84 atoms, 2×2×2 k-mesh) to 31 s (140 atoms, 16 k-points) on 16 vCPUs, summing to 20 min.", "r²SCAN DFPT permittivity and Born charges with their ground state (28 atoms, 60 k-points, further k-points of its own for the field's response): 37 s on 16 vCPUs (AMD EPYC).", "phono3py and FourPhonon, phonon Boltzmann transport with three-phonon scattering and randomly sampled four-phonon processes, after a fit of force constants to given forces (28 atoms, 210 three-phonon q-points): 8.1 min on 16 vCPUs (AMD EPYC).", "Together these used 7.6 vCPU-hours."]}}